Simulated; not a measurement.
{"formula": "BaRhCuSb2", "space_group": "P4/nmm", "property": "relaxed structure and formation energy", "method": {"name": "r²SCAN", "program": "dft", "known_error": "On compounds other than oxides and halides in our tests, it missed measured formation enthalpies by 0.06 eV per atom and volumes by 1.6% on average. Its competing phases and elements may have used any of our builds. Put on one zero, their energies agreed within 0.13 meV per atom in nine of ten, but about one magnetic run in fifty ended in another state."}, "notes": ["A learned potential took the relaxation's first steps, and DFT finished it. No distortion of lower symmetry was looked for, except any that an order of spins or orbitals brings, so the crystal may be unstable against one.", "The values with spin–orbit coupling rest on a further run, with no atom moved. All the others leave it out.", "The hull is built from a list of measured and predicted phases of these elements, in the same method. Most of those were relaxed by a learned potential and then loosely by DFT, which in a few left the potential's cell as it was.", "In our tests the cohesive energies of 22 transition metals missed by 0.4 eV per atom on average, and a compound carries its elements' errors in proportion.", "The states at the Fermi level are averaged over about 0.1 eV.", "A label such as Sb1 counts that element's sites, in the structure's order.", "The formation energy is relative to bcc Ba, fcc Rh, fcc Cu and rhombohedral Sb.", "Our list of phases has no other structure of this formula, so none was compared."], "structure": {"origin_choice": 2, "cell": {"a": 4.721, "c": 10.569}, "sites": [["Ba", "2c", 0.25, 0.25, 0.247], ["Rh", "2a", 0.75, 0.25, 0], ["Cu", "2c", 0.25, 0.25, 0.6245], ["Sb", "2b", 0.75, 0.25, 0.5], ["Sb", "2c", 0.25, 0.25, 0.882]], "relaxed_in": "r²SCAN", "before_relaxation": {"source": "a calculated one from the Open Quantum Materials Database", "space_group": "P4/nmm", "origin_choice": 2, "cell": {"a": 4.723, "c": 10.733}, "sites": [["Ba", "2c", 0.25, 0.25, 0.2465], ["Rh", "2a", 0.75, 0.25, 0], ["Cu", "2c", 0.25, 0.25, 0.6262], ["Sb", "2b", 0.75, 0.25, 0.5], ["Sb", "2c", 0.25, 0.25, 0.8809]]}}, "values": {"formation_energy_eV_per_atom": -0.621, "energy_above_hull_meV_per_atom": 93, "cohesive_energy_eV_per_atom": 3.91, "band_gap_eV": 0.0, "states_at_fermi_level_per_eV_per_atom": 0.59, "unenhanced_sommerfeld_coefficient_mJ_per_K2_per_mol_of_atoms": 1.38, "density_g_per_cm3": 7.72, "volume_Å3_per_atom": 23.55, "magnetic_order": "none", "formation_energy_with_spin_orbit_eV_per_atom": -0.619, "band_gap_with_spin_orbit_eV": 0.0, "states_at_fermi_level_with_spin_orbit_per_eV_per_atom": 0.59, "dimensions_of_bonding": 3, "is_polar": false, "nearest_neighbours_Å": {"Rh–Sb": 2.67, "Cu–Sb": 2.7, "Ba–Rh": 3.52}, "neighbours": {"Ba": "4 Rh at 3.52 Å, 9 Sb (4 at 3.57, 4 at 3.61 and 1 at 3.86 Å) and 4 Cu at 3.60 Å", "Rh": "4 Sb at 2.67 Å, 4 Rh at 3.34 Å and 4 Ba at 3.52 Å", "Cu": "5 Sb (4 at 2.70 and 1 at 2.72 Å) and 4 Ba at 3.60 Å", "Sb1": "4 Cu at 2.70 Å, 4 Sb at 3.34 Å and 4 Ba at 3.57 Å", "Sb2": "4 Rh at 2.67 Å, 1 Cu at 2.72 Å and 5 Ba (4 at 3.61 and 1 at 3.86 Å)"}, "lowest_mixture_of_other_formulas": [{"formula": "BaCuSb", "space_group": "P6_3/mmc", "share_of_atoms": 0.6, "formation_energy_eV_per_atom": -0.841, "structure_is_from": "the Materials Project"}, {"formula": "RhSb", "space_group": "Pnma", "share_of_atoms": 0.4, "formation_energy_eV_per_atom": -0.524, "structure_is_from": "the Materials Project"}], "energy_above_that_mixture_meV_per_atom": 93}, "notes_on_the_results": {"notes": ["No lower state came from starting with parallel or opposed spins."]}, "run_times": {"relaxation_and_ground_state": ["The learned potential PET-MAD, first guess at the structure, which DFT may not use (10 atoms): 10 s on 4 vCPUs (AMD EPYC).", "r²SCAN single point, 8 runs: from 16 s (10 atoms, 75 k-points, spin-polarised) to 60 s (20 atoms, 64 k-points, spin-polarised, light settings) on 4 vCPUs (Intel Xeon), summing to 4.0 min.", "r²SCAN single point, 2 runs (20 atoms, 64 k-points, spin-polarised, light settings): 21 to 37 s each on 16 vCPUs (Intel Xeon).", "r²SCAN relaxation (10 atoms, 192 k-points, 5 steps): 17 s on 16 vCPUs (AMD EPYC).", "r²SCAN single point with band energies (10 atoms, 196 k-points, bands at 121 k-points): 14 s on 16 vCPUs (Intel Xeon).", "r²SCAN single point with density of states (10 atoms, 72 k-points, 576-point k-mesh for the density of states): 17 s on 4 vCPUs (Intel Xeon).", "r²SCAN+SOC single point with density of states (10 atoms, 72 k-points, 576-point k-mesh for the density of states): 48 s on 16 vCPUs (Intel Xeon).", "Together these used 54 vCPU-minutes."]}}